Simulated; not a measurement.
{"formula": "CdPa2NpO8", "space_group": "I-4m2", "property": "effective masses", "method": {"name": "r²SCAN without spin–orbit coupling or phonons, as the bare bands' conductivity masses, averaged over each edge's carriers at 300 K", "program": "The DFT code and BoltzTraP2 26.3.1"}, "notes": ["A carrier's mass is the harmonic mean over directions.", "The distance to the next band is the least at one k-point, among the states within 0.1 eV of the edge.", "The masses are averaged over magnetic domains.", "The moments are held in their order, which a real crystal may have lost at 300 K. Another order, even of nearly the same energy, can halve or double a heavy mass.", "In reality an actinide's 5f bands are much changed by spin–orbit coupling and by correlation, which are left out, so the figures for any edge that is made of them are only a rough guide.", "The remaining notes are on the crystal's structure and ground state.", "Few compounds of Pa have been made, so a missing competing phase is likelier than usual.", "A partly filled 5f shell has several states in r²SCAN, and a calculation can end in one that is up to 0.1 eV per atom above the lowest, with another gap and another ranking of the magnetic orders.", "The ground state's moments on neptunium are the spins alone, without the orbital moments that spin–orbit coupling brings. The real moments on neptunium, and their order, may be quite different, or they may vanish.", "r²SCAN puts the filled 5f levels of neptunium too high and the empty ones too low, so the real gap may be much wider than r²SCAN's, as it was by 1.5 to 2 eV in our tests of three dioxides.", "With spin–orbit coupling a gap in r²SCAN is usually too narrow, so it needn't be nearer the real one than the gap without.", "r²SCAN can choose the wrong magnetic order, or give one to a crystal that really has none."], "caution": "Some of these results are doubtful; see the notes after them.", "structure": {"cell": {"a": 5.396, "c": 10.745}, "sites": [["Cd", "2a", 0, 0, 0], ["Pa", "2b", 0, 0, 0.5], ["Pa", "2c", 0, 0.5, 0.25], ["Np", "2d", 0, 0.5, 0.75], ["O", "16j", 0.2374, 0.2444, 0.3724]], "relaxed_in": "r²SCAN", "starting_structure": "a calculated one from the Alexandria database"}, "values": {"electron_mass_mₑ": 8.3, "electron_masses_by_direction_mₑ": {"in the ab plane": 16, "along c": 4.3}, "electron_density_of_states_mass_mₑ": 7.2, "effective_density_of_conduction_states_at_300_K_per_cm3": 4.9e+20, "distance_to_the_next_conduction_band_of_its_spin_eV": 0.04, "hole_mass_mₑ": 19, "hole_density_of_states_mass_mₑ": 14, "effective_density_of_valence_states_at_300_K_per_cm3": 1.3e+21, "distance_to_the_next_valence_band_of_its_spin_eV": 0.0}, "ground_state": {"method": "r²SCAN", "program": "dft", "energy_above_hull_meV_per_atom": 0, "magnetic_order": "antiferromagnetic", "kind_of_order_is_decided_in_this_method": false}, "notes_on_the_results": {"notes": ["The gap of these bands, 1.34 eV, is well under HSE06's, 3.34, so their edges may be other states than the real ones, or have other shapes.", "The magnetic cell is twice as large as the crystal's primitive cell. That folds the bands, so the next band can be the same one, brought from another wavevector.", "The remaining notes are on the crystal's structure and ground state.", "The magnetic order is undecided, since the lowest states are too close to rank with confidence.", "The gap depends on the order: in r²SCAN and on the same k-points, another state, with a net moment of 3.0 μB per formula unit, has a gap that is 0.11 eV narrower."], "on_the_method": {"known_error": "We have no test on magnets or on bands as narrow as its electrons' and holes', whose masses depend strongly on the functional, and whose real carriers often hop as small polarons."}}, "run_times": {"this_property": ["r²SCAN single point with band energies, 4 runs (24 atoms, 128 k-points, spin-polarised): from 77 s (bands at 42 k-points) to 5.8 min (bands at 320 k-points) on 16 vCPUs (Intel Xeon), summing to 17 min.", "BoltzTraP2, band interpolation and Boltzmann transport (24 atoms, 14 bands, 129 irreducible k-points): 8 s on 4 vCPUs (AMD EPYC).", "Together these used 4.5 vCPU-hours."]}}